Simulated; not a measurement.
{"formula": "Cu2MgSiSe2S2", "space_group": "Fmm2", "property": "point defect", "of": {"defect": "N on Se's site"}, "method": {"name": "HSE06 supercell at one k-point, with the atoms held where r²SCAN left them after a search in PBEsol, and corrected for its size", "program": "VASP 6.6.1, with our DFT code for the band gap and the permittivities, and pydefect 0.10.1 for the correction", "known_error": "Only two deep acceptors' levels were checked, which were 0.06 and 0.13 eV deeper than measured; it binds localised holes less deeply than our study in r²SCAN, by up to 2 eV in the widest gaps."}, "notes": ["Charges from +1 to −1 were calculated, in a supercell of 48 atoms whose images lie 10.2 Å apart. There, at one mean-value k-point, away from Γ, VASP relaxed nine defect structures with PBEsol, and then, with r²SCAN, the best at each charge that the defect held. A relaxation stops, often at its first step in the second functional, once it is predicted to gain under 4 meV more in the first or 8 meV in the second, and that gain is counted. One that runs out of steps may have up to 50 meV left. The size correction (after Kumagai and Oba) uses a static permittivity of 8.5 to 8.9 by axis.", "Only the nearest neighbours are listed, so longer bonds may be left out.", "The remaining notes are on the crystal's structure and ground state.", "r²SCAN puts Cu's and Ag's filled d levels too high, so such a compound's gap is typically 0.6 to 1.1 eV too narrow, and can close."], "caution": "Some of these results are doubtful; see the notes after them.", "structure": {"cell": {"a": 7.811, "b": 7.832, "c": 10.548}, "sites": [["Cu", "8b", 0.25, 0.25, 0], ["Mg", "4a", 0, 0, 0.2234], ["Si", "4a", 0, 0, 0.7328], ["Se", "8c", 0, 0.2318, 0.864], ["S", "8d", 0.2214, 0, 0.6101]], "relaxed_in": "r²SCAN", "starting_structure": "a calculated one from the Open Quantum Materials Database"}, "values": {"host_band_gap_eV": 2.41, "stable_charges": [0, -1], "further_charges_may_be_stable": true, "transition_levels": [{"charges": "0/-1", "above_valence_band_eV": 0.54, "below_conduction_band_eV": 1.87}]}, "ground_state": {"method": "r²SCAN", "program": "our DFT code", "energy_above_hull_meV_per_atom": 25, "magnetic_order": "none"}, "notes_on_the_results": {"notes": ["VASP then ran HSE06 on three of the defect's structures and on the perfect cell, with the atoms held. Those are the states that were stable in r²SCAN or might become so, and the hybrid hasn't tested any other charge. The valence-band top is the perfect cell's highest level, moved by r²SCAN's step from its k-point to the true top, and the gap of 2.4 eV is HSE06's by our DFT code.", "As the Fermi level rises through the gap, the defect's charge goes from 0 to −1. (0/−1) lies 0.54 eV above the valence-band top and 1.87 eV below the conduction-band bottom. No positive state was found to be stable in the gap (but no starting structure put a second hole into the first one's distortion).", "Counting from the valence-band top, the study from r²SCAN's energies, in the same gap, has (0/−1) at 0.66 eV. That study's energy at a charge of 0 isn't plain r²SCAN's, whose self-interaction tends to spread a carrier. The trapped hole's energy is taken from its orbital, as calculated in the same structure without that carrier.", "At a charge of −1, it has 1 Si at 1.68 Å, 2 Cu at 1.99 Å and 1 Mg at 2.04 Å, where Se had 1 Si at 2.28 Å, 2 Cu at 2.43 Å and 1 Mg at 2.57 Å, and lies 0.3 Å off the site. At a charge of 0, with one unpaired electron and 71% of the atoms' spin on two Cu and one N, it has 1 Si at 1.71 Å, 2 Cu at 1.94 Å and 1 Mg at 2.09 Å, where Se had 1 Si at 2.28 Å, 2 Cu at 2.43 Å and 1 Mg at 2.57 Å, and lies 0.4 Å off the site, and 2 Cu atoms have moved 0.8 Å towards the defect's site.", "With self-interaction taken out, the study in r²SCAN traps a hole 0.66 eV from the valence-band top, at a charge of 0. Methods can differ by half an eV or more on such a carrier, even on one structure.", "HSE06 often makes so wide a gap too narrow, by a few tenths of an eV or, in the widest, by over 2 eV, so levels may lie further from one edge or both than is given, and one just inside the true gap may be missed."]}, "run_times": {"this_property": ["Our DFT code, r²SCAN single point (8 atoms, 4×4×4 k-mesh): 8 s on 4 vCPUs (AMD EPYC).", "Our DFT code, HSE06 single point with band energies (8 atoms, 4×4×4 k-mesh, bands at 3 k-points): 46 s on 16 vCPUs (AMD EPYC).", "Our DFT code, r²SCAN single point with band energies (8 atoms, 128 k-points, bands at 4 k-points): 9 s on 4 vCPUs (AMD EPYC).", "Our DFT code, r²SCAN DFPT Γ-point phonons, permittivity and Born charges with their ground state (8 atoms, 96 k-points, further k-points of its own for the field's response): 42 s on 16 vCPUs (AMD EPYC).", "pydefect, finite-size charge corrections, 13 runs: 2 to 3 s each on 4 vCPUs (AMD EPYC), summing to 35 s.", "Its runs, timed or not, include those on the perfect crystal, and the semilocal search for the defect's structures."]}}